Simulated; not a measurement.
{"formula": "Zr", "space_group": "P6_3/mmc", "property": "barrier to an atom's migration", "of": {"atom": "Zr", "mechanism": "vacancy", "path": "the easiest that leads in all three directions"}, "method": {"name": "r²SCAN in a supercell, on paths from nudged elastic bands in the learned potential PET-MAD", "program": "The DFT code, with UPET 0.3.1 and ASE 3.30 for the paths", "known_error": "For vacancies in eight pure metals in our tests, plain r²SCAN missed measured barriers by 0.12 eV on average."}, "notes": ["The barrier is the least energy, above the lowest form of one isolated vacancy, at which the hops that were found join into one network in three directions. The energy to make the vacancy, its binding to other defects, and zero-point motion are left out.", "The supercell has 48 atoms and repeats every 10.3 Å, with the crystal's lattice held. The vacancy is neutral, since the crystal is a metal.", "The potential's own values and the size corrections come from structures that the learned potential PET-MAD relaxed and DFT didn't. The potential was trained on r²SCAN.", "Each energy has its own size correction, for the strain between the defect and its periodic copies, which the potential finds in a cell of 288 atoms.", "Fixed settings of the search for hops, unless a run says otherwise: BFGS relaxes the defect's forms to 0.015 eV/Å or for 150 steps, whichever comes first. A band starts with 5 to 9 images between its ends, and has springs of 1 eV/Å² and the improved tangent. FIRE moves it to 0.3 eV/Å or for 25 steps, and then, with its top image climbing and looser limits for the others, to 0.04 eV/Å or for 80 steps. A band that passes a resting place is split there. A top image that hasn't settled is then moved on its own, by BFGS. A hop is given up if its ends relax to other places, if over 0.12 eV/Å is left on its top image, or if an atom jumps over 2.2 Å between images. In a larger cell BFGS relaxes each form and saddle to 0.01 eV/Å or for 110 steps, with a saddle kept from moving along its band. Any band still running 120 minutes into the search is stopped, and so is any relaxation at 180 minutes.", "Fixed settings of DFT's correction of a hop: it takes up to 10 quasi-Newton steps, which start from the potential's force constants and move no atom over 0.2 Å. They end once the next is predicted to change the energy by under 0.02 eV, or 0.06 after the last that is allowed, and that change is added. A saddle whose first forces reach 0.15 eV/Å (rms) is also tested by a step off it."], "caution": "Some of these results are doubtful; see the notes after them.", "values": {"barrier_in_all_three_directions_eV": 0.79, "hops_calculated_in_DFT": [{"between": "two Zr sites", "length_Å": 3.19, "saddle_above_the_lowest_form_eV": 0.79}], "neighbours_of_the_moving_atom": {"at_the_limiting_saddle": "4 Zr at 2.97 Å", "nearest_other_atom_there": "Zr at 3.52 Å", "nearest_Zr_there_had_they_not_moved": "2.79 Å", "nearest_Zr_when_it_is_on_its_lattice_site": "12 at 3.19 to 3.25 Å"}, "size_correction_in_the_barrier_eV": -0.03, "by_the_learned_potential_alone": {"barrier_in_all_three_directions_eV": 0.75, "energies_along_the_limiting_hop_without_size_correction_eV": [0.0, 0.23, 0.58, 0.78, 0.58, 0.23, 0.0], "limiting_hop_bows_by_Å": 0.0}}, "structure": {"cell": {"a": 3.246, "c": 5.153}, "sites": [["Zr", "2c", "1/3", "2/3", 0.25]], "relaxed_in": "r²SCAN", "starting_structure": "a measured one from the Crystallography Open Database"}, "ground_state": {"method": "r²SCAN", "program": "dft", "energy_above_hull_meV_per_atom": 12, "magnetic_order": "none"}, "notes_on_the_results": {"notes": ["For the vacancy, DFT's energy is that of a structure which the potential relaxed and DFT didn't, since DFT's forces on it were already small.", "On the potential's vacancy and saddle, r²SCAN found forces of 0.09 eV/Å (rms). Relaxing the saddle in r²SCAN moved atoms by up to 0.05 Å. That took 1 step for the saddle.", "The easiest path, which crosses the crystal in the ab plane, takes 0.68 eV, by a calculation that rests partly on structures which only the potential relaxed.", "In the supercell the potential has 0.60 eV for the saddle that limits its own easiest path, and on the same structures, with no atom moved, a second potential, PET-OMat, has 0.56 eV.", "The search follows a limited number of forms and hops, and can miss a lower path. Of 3 candidate hops, 2 were followed to a saddle.", "The remaining notes are on the crystal's structure and ground state.", "r²SCAN puts another form of this element lower, and its energy above the hull is measured from that."]}, "run_times": {"this_property": ["The learned potential PET-MAD, relaxations and nudged elastic bands for a vacancy's hops (47 atoms, at least 2 paths, minima and saddles relaxed again with 287 atoms): 57 s on 16 vCPUs (AMD EPYC).", "The learned potential PET-MAD, finite-difference Hessian to precondition DFT's steps, 2 runs (47 atoms): 33 to 35 s each on 4 vCPUs (AMD EPYC).", "r²SCAN single point, 3 runs (47 atoms, 4×4×4 k-mesh): 41 to 56 s each on 16 vCPUs (AMD EPYC), summing to 2.5 min.", "Together these used 59 vCPU-minutes."]}}